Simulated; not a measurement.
{"formula": "CuAlO2", "space_group": "P6_3/mmc", "property": "pair of antisites", "of": {"defect": "Al and Cu on each other's sites", "charge": 0}, "method": {"name": "r²SCAN supercell, relaxed in a fixed cell", "program": "dft", "known_error": "It wasn't checked against measurement; in seven tests a larger cell changed it by up to 0.34 eV, and may change it by more where the two atoms aren't neighbours or leave their sites."}, "notes": ["Two nearby atoms of unlike elements, from among Al and Cu, were exchanged in a supercell of 128 atoms that repeats every 11.3 Å, and all atoms were relaxed in the fixed cell.", "Only the neutral defect was calculated, though in a crystal with a gap a charged one may cost less.", "The remaining notes are on the crystal's structure and ground state.", "r²SCAN puts Cu's and Ag's filled d levels too high, so such a compound's gap is typically 0.8 to 1.5 eV too narrow, and can close."], "values": {"energy_to_exchange_two_nearby_atoms_eV": 5.27}, "structure": {"cell": {"a": 2.845, "c": 11.295}, "sites": [["Cu", "2c", "1/3", "2/3", 0.25], ["Al", "2a", 0, 0, 0], ["O", "4f", "1/3", "2/3", 0.0853]], "relaxed_in": "r²SCAN", "starting_structure": "a measured one from the Crystallography Open Database"}, "ground_state": {"method": "r²SCAN", "program": "dft", "energy_above_hull_meV_per_atom": 0, "magnetic_order": "none"}, "notes_on_the_results": {"notes": ["The pair is Al–Cu (3.27 Å), whose exchange takes 5.27 eV.", "The mean distance to the atoms that were nearest to each site goes from 1.90 to 2.06 Å with Cu on Al's site (6 O, which end at 1.97 to 2.29 Å) and from 1.86 to 1.79 Å with Al on Cu's site (2 O).", "The exchanged atoms' moments: Cu +0.7 μB, against +0.0 on its own site. Each is counted in a sphere whose size follows the atom's shortest bond, so part of a change can come from that. It has a moment of 2.00 μB. The crystal's gap in r²SCAN is 2.26 eV, and the swap leaves 1.0 electrons in it, about 0.9 eV above the valence band, and 2.0 empty states in it, about 1.4 eV above the valence band. Further empty levels lie down to about 0.2 eV under the conduction band, and further filled levels lie up to about 0.2 eV above the valence band.", "A learned potential (PET-OMat) gave DFT its first guess, and found no other low minimum by pushing the atoms around this pair, leaving aside any in which it goes back."]}, "run_times": {"this_property": ["The learned potential PET-OMat, relaxations of a supercell with an antisite pair (128 atoms, 1 defect position): 82 s on 16 vCPUs (AMD EPYC).", "r²SCAN relaxation in a fixed cell, 2 runs (128 atoms, 2×2×2 k-mesh): 72 s (7 steps) and 3.8 min (spin-polarised, 8 steps) on 16 vCPUs.", "r²SCAN relaxation in a fixed cell (128 atoms, 2×2×2 k-mesh, 5 steps): 4 s on one H100 GPU.", "r²SCAN single point (128 atoms, 2×2×2 k-mesh, spin-polarised): 5 s on one H100 GPU.", "r²SCAN single point, 2 runs (8 atoms): 3 s (128 k-points) and 4 s (432 k-points) on 4 vCPUs.", "r²SCAN single point (128 atoms, 3×3×3 k-mesh, spin-polarised): 6.6 min on 16 vCPUs (Intel Xeon).", "Together these used 3.5 vCPU-hours and 9 s of an H100.", "Its runs, timed or not, include those on the perfect crystal."]}}